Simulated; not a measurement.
{"formula": "Tl2PuGeSe4", "space_group": "P2/m", "property": "refractive index and optical absorption", "method": {"name": "r²SCAN+rVV10 by independent particles, moved to HSE06's gap, without excitons, local fields, phonons or spin–orbit coupling", "program": "dft", "known_error": "We have no test on magnets, and in our tests on 54 other crystals with direct gaps over 1.2 eV, it missed the refractive index measured below the gap by 3% on average."}, "notes": ["In a magnet one shift for all transitions is crude, and those within an ion's own shell, which colour many such crystals, are missing. With Tl and Pu, spin–orbit coupling could lower the edge by anything from almost nothing to about 1.2 eV, and no value from this spectrum is corrected for that. If p, d or f levels of Tl and Pu form a band edge, spin–orbit coupling mixes them, which can brighten a weak or forbidden transition, though not one that parity forbids, and can shrink the spread between polarisations. r²SCAN+rVV10 misplaces the f levels of Pu, so the transitions from or to them are unreliable.", "Spin–orbit coupling, which is left out, splits a partly filled f shell, and may change the gap and this spectrum markedly.", "The onsets share the error of HSE06's gap. We have no test on such magnets, and in our tests on four magnetic dioxides of actinides HSE06 missed the measured gap by 0.3 eV on average.", "The remaining notes are on the crystal's structure and ground state.", "A partly filled 5f shell has several states in r²SCAN, and a calculation can end in one that is up to 0.1 eV per atom above the lowest, with another gap and another ranking of the magnetic orders.", "r²SCAN puts the filled 5f levels of plutonium too high and the empty ones too low, so the real gap may be much wider than r²SCAN's.", "r²SCAN+rVV10 can choose the wrong magnetic order, or give one to a crystal that really has none."], "caution": "Some of these results are doubtful; see the notes after them.", "values": {"refractive_index_at_long_wavelengths": 3.92, "electronic_permittivity": 15.4, "refractive_index_at_589_nm": 3.83, "refractive_index_at_589_nm_by_polarisation": {"at 17° from a": 3.53, "along b": 3.91, "at 34° from c": 4.05}, "birefringence_at_long_wavelengths": 0.429, "birefringence_at_589_nm": 0.521, "abbe_number": null, "onset_of_direct_absorption_at_1_per_μm_eV": 0.46, "onset_above_band_gap_eV": 0.16, "onset_of_direct_absorption_at_10_per_μm_eV": 0.9, "direct_absorption_at_589_nm_per_μm": 15, "efficiency_of_an_ideal_solar_cell_0.5_μm_thick_by_direct_absorption_percent": 4.7}, "structure": {"cell": {"a": 7.157, "b": 4.154, "c": 7.835, "beta": 107.44}, "sites": [["Tl", "1a", 0, 0, 0], ["Tl", "1e", 0.5, 0.5, 0], ["Pu", "1f", 0, 0.5, 0.5], ["Ge", "1g", 0.5, 0, 0.5], ["Se", "2m", 0.2365, 0, 0.7039], ["Se", "2n", 0.2634, 0.5, 0.2993]], "relaxed_in": "r²SCAN+rVV10", "starting_structure": "a calculated one from the Alexandria database"}, "ground_state": {"method": "r²SCAN+rVV10", "program": "dft", "energy_above_hull_meV_per_atom": 72, "magnetic_order": "antiferromagnetic"}, "notes_on_the_results": {"notes": ["Every transition is moved up by 0.08 eV, which makes the least direct gap 0.30 eV, as in HSE06. That is also its band gap.", "The transition across r²SCAN+rVV10's least direct gap is forbidden or nearly so: its Kane energy 2|p|²/m is under 0.01 eV. The first transition at that point whose mean Kane energy is 1 eV or more lies 1.78 eV higher.", "Some polarisation reaches 1 per μm at 0.35 eV, and at 0.58 eV all of them do, a spread of 0.24 eV. The first polarisation lies nearly perpendicular to the bc plane and the last along c, 85° apart.", "Up to 7 eV, the mean ε₂, smoothed by 0.1 eV, has peaks of 6.5 at 0.9 eV and 18 at 3.3 eV.", "Light of 589 nm lies above the direct gap, so the index there is the real part of a complex one, which we haven't tested and which can change fast with the wavelength. The mean index rises by 0.5011 from 656 to 486 nm, for an Abbe number of 5.7, which doesn't count, since the crystal absorbs at or near those wavelengths.", "Sunlight (AM1.5G) offers 69.0 mA/cm² above the band gap of 0.30 eV, of which a film 500 nm thick on a mirror, with no reflection at its front, absorbs 66.8. With only the radiative loss of a perfect absorber with that gap, a film's efficiency would be 4.7%.", "The remaining notes are on the crystal's structure and ground state.", "The ground state's moments on plutonium are the spins alone, without the orbital moments that spin–orbit coupling brings. The real moments on plutonium, and their order, may be quite different, or they may vanish."]}, "run_times": {"this_property": ["HSE06 single point with band energies, 2 runs (16 atoms, 3×3×3 k-mesh, spin-polarised): 31 min (bands at 7 k-points) and 32 min (bands at 5 k-points) on 16 vCPUs (Intel Xeon).", "HSE06 single point with band energies (16 atoms, 3×3×3 k-mesh, bands at 7 k-points, spin-polarised): 11 min on 32 vCPUs (Intel Xeon).", "PBEsol+U single point, 2 runs (16 atoms, 6 k-points, spin-polarised): 29 to 73 s each on 4 vCPUs (Intel Xeon).", "PBEsol+U search for the lowest filling of the orbitals (16 atoms, 6 k-points, spin-polarised, light settings): 3.1 min on 4 vCPUs (Intel Xeon).", "r²SCAN+rVV10 single point with independent-particle optics, 2 runs (16 atoms, 96 k-points, spin-polarised): 90 s (1 k-point for the optics, 45 empty bands) and 54 min (104 empty bands, k·p interpolation between the k-points) on 16 vCPUs (Intel Xeon).", "Together these used 37 vCPU-hours."]}}